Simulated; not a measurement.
{"formula": "La4AuSeS2", "space_group": "P2/m", "property": "plasma frequency and Fermi velocity", "method": {"name": "r²SCAN+rVV10", "program": "The DFT code and BoltzTraP2 26.3.1", "known_error": "In our tests on 28 metals, its plasma frequencies missed the measured ones by 13% in the median and were mostly too high, most of all in the magnets Fe and FeSn, at 1.7 and 2.6 times the measured."}, "notes": ["BoltzTraP2 interpolated the bands from 732 irreducible k-points. The sums over the Fermi surface are at 300 K, without spin–orbit coupling. The plasma frequency is Drude's, unscreened. All electrons are taken to have one mean free path λ, which isn't calculated. Correlations that make electrons heavier are left out."], "structure": {"cell": {"a": 7.398, "b": 4.208, "c": 7.389, "beta": 109.37}, "sites": [["La", "2m", 0.2478, 0, 0.7351], ["La", "2n", 0.2541, 0.5, 0.2608], ["Au", "1a", 0, 0, 0], ["Se", "1e", 0.5, 0.5, 0], ["S", "1f", 0, 0.5, 0.5], ["S", "1g", 0.5, 0, 0.5]], "relaxed_in": "r²SCAN+rVV10", "starting_structure": "a calculated one from the Alexandria database"}, "values": {"plasma_frequency_eV": 2.71, "rms_fermi_velocity_1e5_m_per_s": 3.01, "resistivity_times_mean_free_path_1e-16_ohm_m2": 22.6, "lowest_plasma_frequency_eV": 2.4, "highest_plasma_frequency_eV": 3.21, "resistivity_times_mean_free_path_along_best_axis_1e-16_ohm_m2": 17.1, "resistivity_times_mean_free_path_along_worst_axis_1e-16_ohm_m2": 28.9}, "ground_state": {"method": "r²SCAN+rVV10", "program": "dft", "energy_above_hull_meV_per_atom": 52, "magnetic_order": "none"}, "notes_on_the_results": {"notes": ["The plasma frequency is 3.21 eV at 8° from [101], 2.43 at 8° from [10−1] and 2.40 along b, with a root mean square of 2.71. On their own k-mesh, these sums have 0.84 states per eV and atom at the Fermi level.", "The resistivity times λ is 17.1 × 10⁻¹⁶ Ω m² at 12° from [101], 25.1 at 12° from [10−1] and 28.9 along b, with a harmonic mean of 22.6."]}, "run_times": {"this_property": ["r²SCAN+rVV10 single point with band energies, 5 runs (8 atoms, 224 k-points): from 14 s (bands at 100 k-points) to 42 s (bands at 320 k-points) on 16 vCPUs (AMD EPYC), summing to 2.1 min.", "BoltzTraP2, band interpolation and Boltzmann transport, 3 runs (8 atoms, 5 bands): from 4 s (100 irreducible k-points) to 4 s (732 irreducible k-points) on 4 vCPUs (Intel Xeon), summing to 12 s.", "Together these used 35 vCPU-minutes."]}}